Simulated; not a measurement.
{"formula": "La2Mg15Ag2", "space_group": "R-3m", "property": "Bader charges", "method": {"name": "r²SCAN, with Bader's analysis of the density", "program": "our DFT code", "known_error": "In our tests on over 100 crystals, our DFT code's and VASP's mean charges of an element differed by 0.01 e in the median, and by about 0.3 e at most, in perchlorates, where our DFT code's match a calculation with all the electrons."}, "notes": ["A Bader charge is not an oxidation state: in a salt it's usually smaller, and in an alloy it also counts how the atoms share the space.", "Our own script averages the atoms' charges, and gives any maximum of the density on a bond between two like atoms of a non-metal or metalloid to those atoms.", "Electrons between the atoms, as in an electride, count as an atom's unless the density has a maximum there."], "caution": "Some of these results are doubtful; see the notes after them.", "values": {"mean_charges_e": {"La": 1.18, "Mg": null, "Ag": -1.64}, "mean_basin_volumes_Å3": {"La": 30.0, "Mg": 13.4, "Ag": 35.9}, "electrons_outside_the_atoms_per_formula_unit": null}, "structure": {"cell": {"a": 10.191, "c": 15.085}, "sites": [["La", "6c", 0, 0, 0.3306], ["Mg", "9d", 0.5, 0, 0.5], ["Mg", "18f", 0.2932, 0, 0], ["Mg", "18h", 0.1661, 0.8339, 0.4861], ["Ag", "6c", 0, 0, 0.0991]], "relaxed_in": "r²SCAN", "starting_structure": "a calculated one from the Alexandria database"}, "ground_state": {"method": "r²SCAN", "program": "our DFT code", "energy_above_hull_meV_per_atom": 53, "magnetic_order": "none"}, "notes_on_the_results": {"notes": ["The density has maxima away from the nuclei, whose 12.52 electrons per formula unit belong to no atom.", "Some are so faint that a small change of the density could remove them. Mg has +0.90 e with them and about +0.68 without, so its charge is not settled.", "The basins leave out 27% of the cell, where the density is under 0.001 electrons per bohr³ or belongs to no atom."]}, "run_times": {"this_property": ["Our DFT code, r²SCAN single point with Bader charges (19 atoms, 200 k-points): 28 s on 16 vCPUs (Intel Xeon)."]}}